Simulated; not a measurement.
{"material": "amorphous W₅₈Ir₂₅Fe₁₇", "nominal_atomic_percent": {"Fe": 17.0, "Ir": 25.0, "W": 58.0}, "how_its_cells_were_made": "The learned potential PET-OMat-S 1.0 cooled 6 melts of about 100 atoms (starting temperature 2800 to 3200 K) at 22 to 68 K/ps, with its pressure corrected to DFT's, to 45% of their starting temperature, and then to 300 K in a few ps. VASP, in r²SCAN at one k-point, with collinear spin from a ferromagnetic start, then relaxed each glass's atoms and volume at 0 K. So fast a quench leaves more disorder than a real glass has, and the composition may really crystallise or unmix.", "cell": "Number 4 of 4. One cell's values scatter about the glass's.", "atoms_in_the_cell": {"Fe": 17, "Ir": 26, "W": 59}, "structure": {"method": "A learned potential's quench, relaxed in r²SCAN by VASP.", "cubic_cell_side_angstrom": 11.558, "positions_angstrom": {"Fe": [[5.94, 8.95, 2.27], [0.86, 3.95, 3.07], [4.76, 1.04, 10.04], [3.21, 0.61, 2.51], [5.39, 9.35, 8.61], [8.25, 6.0, 5.82], [8.56, 0.89, 6.82], [7.84, 9.76, 3.72], [8.63, 8.5, 5.8], [1.84, 5.68, 9.91], [8.87, 10.31, 11.35], [3.41, 7.48, 11.03], [3.55, 9.55, 1.5], [7.37, 11.07, 1.68], [0.86, 3.74, 8.57], [9.28, 7.42, 7.88], [2.64, 10.49, 4.25]], "Ir": [[2.0, 6.14, 4.5], [10.68, 4.63, 10.01], [10.99, 1.49, 6.08], [8.76, 0.92, 9.87], [10.65, 3.72, 1.16], [9.97, 2.63, 8.25], [4.72, 2.46, 7.75], [5.57, 8.59, 11.34], [10.34, 5.14, 7.4], [9.25, 5.91, 1.42], [11.44, 6.39, 2.9], [3.52, 0.03, 7.97], [8.73, 3.31, 5.87], [4.12, 2.29, 0.66], [2.83, 5.06, 1.89], [3.69, 4.85, 8.33], [10.91, 9.19, 6.98], [0.2, 11.41, 3.99], [7.1, 6.26, 2.86], [4.69, 5.66, 3.89], [3.66, 10.1, 10.29], [4.68, 6.92, 1.59], [4.2, 6.77, 6.35], [6.67, 10.81, 10.41], [1.19, 0.97, 9.06], [9.54, 6.86, 10.6]], "W": [[5.87, 1.66, 2.81], [1.44, 8.83, 11.06], [8.08, 8.43, 1.14], [2.97, 7.7, 8.61], [6.21, 0.28, 8.09], [2.26, 0.42, 11.44], [5.73, 3.73, 10.01], [6.37, 1.91, 5.77], [9.88, 10.57, 2.39], [1.83, 8.34, 6.28], [1.41, 9.93, 8.72], [10.38, 9.11, 9.69], [0.2, 7.12, 8.66], [7.56, 8.22, 9.83], [6.75, 1.77, 0.12], [1.71, 1.86, 4.41], [9.26, 7.72, 3.5], [6.74, 7.71, 7.23], [8.37, 10.04, 8.09], [1.62, 5.6, 7.02], [4.22, 9.64, 6.36], [1.24, 10.27, 1.89], [9.32, 1.26, 0.98], [9.61, 4.82, 3.91], [11.07, 2.13, 10.58], [10.35, 2.22, 3.57], [4.01, 0.86, 5.39], [0.36, 6.12, 0.28], [3.7, 3.09, 3.27], [8.06, 3.46, 2.19], [6.16, 7.88, 4.67], [7.43, 2.66, 8.42], [1.54, 3.55, 0.32], [0.16, 3.9, 5.56], [5.27, 10.75, 3.75], [3.66, 4.05, 5.71], [6.72, 4.09, 4.35], [8.38, 3.83, 11.15], [3.61, 8.22, 3.95], [0.46, 8.73, 3.98], [10.59, 11.54, 8.24], [6.89, 6.08, 0.0], [6.82, 10.47, 5.94], [5.39, 6.58, 9.2], [2.15, 2.28, 6.98], [1.34, 11.12, 6.38], [7.95, 5.39, 8.78], [2.02, 7.54, 1.91], [10.78, 8.4, 1.15], [9.68, 10.74, 5.33], [5.57, 4.34, 1.57], [6.1, 4.77, 6.99], [10.92, 6.91, 5.61], [5.03, 11.31, 0.82], [2.93, 2.78, 9.81], [0.55, 1.4, 1.71], [11.27, 11.05, 11.27], [8.05, 0.88, 3.96], [3.93, 5.11, 11.14]]}}, "density": {"method": "The volume that VASP's r²SCAN gave after the learned potential's quench.", "known_error": "Against 31 measured amorphous metals it was 3% high on average, and its root-mean-square error in a change was 9%.", "g_per_cm3": 18.1}}